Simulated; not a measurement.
{"formula": "Fe2CoGe", "space_group": "F-43m", "property": "relaxed structure and formation energy", "method": {"name": "r²SCAN", "program": "our DFT code", "known_error": "On magnetic metals in our tests, it missed measured formation enthalpies by 0.08 eV per atom and volumes by 2% on average. Its competing phases and elements may have used one too. Put on one zero, their energies agreed within 0.13 meV per atom in nine of ten, but about one magnetic run in fifty ended in another state."}, "notes": ["A learned potential took the relaxation's first steps, and DFT finished it. No distortion of lower symmetry was looked for, except any that an order of spins or orbitals brings, so the crystal may be unstable against one.", "The hull is built from a list of measured and predicted phases of these elements, in the same method. Most of those were relaxed by a learned potential and then loosely by DFT, which in a few left the potential's cell as it was.", "In our tests the cohesive energies of 22 transition metals missed by 0.4 eV per atom on average, and a compound carries its elements' errors in proportion.", "The states at the Fermi level are averaged over about 0.1 eV.", "A label such as Fe1 counts that element's sites, in the structure's order.", "The formation energy is relative to ferromagnetic bcc Fe, ferromagnetic fcc Co (lower in r²SCAN than its usual form) and diamond Ge.", "r²SCAN puts the magnetic metals Cr, Fe and Co too low in energy beside many of their compounds, so one that has been made can seem unstable, most of all where that element is among its competing phases. In our tests, the formation energies of CoSb, Co₂P, Zr₂Co, HfCo₂, FeGe, FeSi and Cr₃Si lay about 0.1 to 0.2 eV per atom above measured ones, but those of Pt's alloys with Cr or Fe (CrPt₃, FePt, FePt₃ and Fe₃Pt) lay about as far below.", "r²SCAN can give a metal moments that are too large, or that the real one lacks, and can choose the wrong order."], "structure": {"cell": {"a": 5.692}, "sites": [["Fe", "4a", 0, 0, 0], ["Fe", "4c", 0.25, 0.25, 0.25], ["Co", "4b", 0.5, 0.5, 0.5], ["Ge", "4d", 0.75, 0.75, 0.75]], "relaxed_in": "r²SCAN", "before_relaxation": {"source": "a calculated one from the Materials Cloud three-dimensional crystals database, as copied in the data set Massive Atomic Diversity", "space_group": "F-43m", "cell": {"a": 5.631}, "sites": [["Fe", "4a", 0, 0, 0], ["Fe", "4c", 0.25, 0.25, 0.25], ["Co", "4b", 0.5, 0.5, 0.5], ["Ge", "4d", 0.75, 0.75, 0.75]]}}, "values": {"formation_energy_eV_per_atom": -0.093, "energy_above_hull_meV_per_atom": 47, "cohesive_energy_eV_per_atom": 4.58, "band_gap_eV": 0.0, "states_at_fermi_level_per_eV_per_atom": 0.67, "unenhanced_sommerfeld_coefficient_mJ_per_K2_per_mol_of_atoms": 1.59, "density_g_per_cm3": 8.76, "volume_Å3_per_atom": 11.52, "magnetic_order": "ferromagnetic", "kind_of_order_is_decided_in_this_method": true, "net_moment_μB_per_formula_unit": 5.88, "dimensions_of_bonding": 3, "is_polar": false, "nearest_neighbours_Å": {"Fe–Co": 2.46, "Fe–Fe": 2.46, "Fe–Ge": 2.46}, "neighbours": {"Fe1": "4 Fe at 2.46 Å, 4 Ge at 2.46 Å and 6 Co at 2.85 Å", "Fe2": "4 Fe at 2.46 Å, 4 Co at 2.46 Å and 6 Ge at 2.85 Å", "Co": "10 Fe (4 at 2.46 and 6 at 2.85 Å) and 4 Ge at 2.46 Å", "Ge": "10 Fe (4 at 2.46 and 6 at 2.85 Å) and 4 Co at 2.46 Å"}, "lowest_mixture_of_other_formulas": [{"formula": "Fe3Ge", "space_group": "Pm-3m", "share_of_atoms": 0.5, "formation_energy_eV_per_atom": -0.075, "structure_is_from": "the Materials Project"}, {"formula": "Co2FeGe", "space_group": "Fm-3m", "share_of_atoms": 0.5, "formation_energy_eV_per_atom": -0.205, "structure_is_from": "the Materials Project"}], "energy_above_that_mixture_meV_per_atom": 47}, "measured": ["Measured: saturation moment per atom 1.25 μB (polycrystal, 5 K, SQUID magnetometry at 5 T)."], "repeats": [{"of": "relaxation and ground state", "report": ["VASP relaxed Fe₂CoGe again in r²SCAN, from our DFT code's structure but with its own starting spins, with VASP's own PAW files and energies of the elements. Our DFT code's values are in brackets.", "It has space group F-43m, with a = 5.688 Å (5.692 Å).", "Formation energy: −0.095 eV per atom (−0.093).", "Volume: 11.50 Å³ per atom (11.52).", "Gap: 0.00 eV (0.00).", "Net moment: 5.84 μB per formula unit (5.88).", "Largest site moment: 2.84 μB (2.84).", "Magnetism: ferromagnetic, with a net moment of 5.84 μB per formula unit (μ₀M = 1.478 T). The moments within atomic spheres, whose radii are about 0.4 of each atom's shortest bond and so grow with it, are Fe1 1.99, Fe2 2.84, Co 1.32, Ge −0.05 μB.", "This is the lowest state found from 17 collinear starts. On the structure relaxed from parallel spins, rougher runs with fewer k-points give the states these energies in meV per Fe or Co atom, by the share of pairs that are opposed: parallel, 0; 1/4 of Fe1–Fe2 at 2.47 Å, 1/4 of Co–Fe2 at 2.47 Å and 1/3 of Co–Fe1 at 2.85 Å, +90; 1/4 of Fe1–Fe2 at 2.47 Å, 1/4 of Co–Fe2 at 2.47 Å and half of Co–Fe1 at 2.85 Å, +105; all of Fe1–Fe2 at 2.47 Å, none of Co–Fe2 at 2.47 Å and all of Co–Fe1 at 2.85 Å (1.0 μB on Co), +311. With each relaxed and with the full k-points, the best other state of short period lies 98 meV per Fe or Co atom higher. An order that turns over less often, as with two layers up and two down, lies closer to parallel spins, at +79 meV per Fe or Co atom with the full k-points, but isn't counted as the best other state. The list leaves out further states, from +185 up."], "run_times": {"this_calculation": ["The learned potential PET-OMat, finite-difference Hessian to precondition DFT's relaxation, 5 runs: from 7 s (4 atoms) to 11 s (8 atoms) on 4 vCPUs, summing to 48 s."]}}], "notes_on_the_results": {"notes": ["Learned potentials relaxed some other structures of this formula and put them higher, and DFT didn't calculate them. The nearest is in space group Fm-3m, and is estimated to lie about 150 meV per atom higher.", "The relaxed crystal is itself among the listed phases, one built by analogy with a form of Fe₂CoSi."]}, "run_times": {"relaxation_and_ground_state": ["Our DFT code, r²SCAN single point, 11 runs: from 4 s (4 atoms, 1,024 k-points, light settings) to 19 s (8 atoms, 512 k-points, spin-polarised, light settings) on 4 vCPUs, summing to 1.8 min.", "Our DFT code, r²SCAN single point, 2 runs (16 atoms, spin-polarised): 10 s (256 k-points, light settings) and 33 s (490 k-points) on 16 vCPUs (AMD EPYC).", "Our DFT code, r²SCAN relaxation (4 atoms, 9×9×9 k-mesh, spin-polarised, 5 steps): 6 s on 4 vCPUs (AMD EPYC 9R45).", "Our DFT code, r²SCAN relaxation, 4 runs (spin-polarised): from 9 s (4 atoms, 17×17×17 k-mesh, 5 steps) to 28 s (16 atoms, 210 k-points, 7 steps) on 16 vCPUs (AMD EPYC), summing to 68 s.", "Our DFT code, r²SCAN single point, 6 runs (spin-polarised, light settings): from 14 s (4 atoms, 1,024 k-points) to 3.9 min (8 atoms, 512 k-points) on 4 vCPUs (AMD EPYC), summing to 10 min.", "Our DFT code, r²SCAN single point (8 atoms, 512 k-points, spin-polarised, light settings): 78 s on 16 vCPUs (AMD EPYC).", "Our DFT code, r²SCAN single point, with its SCF unconverged (8 atoms, 512 k-points, spin-polarised, light settings): 4.8 min on 4 vCPUs (AMD EPYC).", "Our DFT code, r²SCAN single point with band energies (4 atoms, 17×17×17 k-mesh, bands at 145 k-points, spin-polarised): 22 s on 4 vCPUs (Intel Xeon 6975P-C).", "Together these used 2.0 vCPU-hours."]}}